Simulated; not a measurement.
{"property": "XPS core-level shifts at a defect", "host": "4H-SiC", "formula": "SiC", "space_group": "P6_3mc", "defect": "B on a site of C next to Be on a site of Si", "symbol": "B_C–Be_Si(-1)", "charge": -1, "series": ["Core-level shifts of B in 4H-SiC", "Core-level shifts of Be in 4H-SiC", "Core-level shifts of the host's atoms around a guest on a site of C next to Be on a site of Si in 4H-SiC"], "method": "Every value is calculated by DFT, and not measured, in the plane-wave PAW program VASP 6.6.1. The cell has 160 sites, on a lattice from r²SCAN in our DFT code, with one mean-value k-point, a cutoff of 410 eV and the PAW files B_GW, Be_GW, C and Si_GW. The start is the lowest state of this charge in an earlier search of many sites, shapes and spins, in r²SCAN and HSE06. Its relaxation is in the meta-GGA r²SCAN, as a closed shell. That state's bonds, charges and core levels are used to choose at most three atoms, within 5.5 Å of the defect. On that structure, r²SCAN, the screened hybrid HSE06 and the GGA PBEsol give each one's binding energy as the difference of two total energies (ΔSCF), without and with a whole core hole. Its electron leaves the cell, the valence electrons relax, and the atoms and the other core electrons are held. The hole has no spin, and there is no spin–orbit coupling. Such an energy holds a constant of the PAW file, so only its shift is given, from a reference in the same supercell. Our own code aligns each cell with the perfect one by its far atoms' core levels, and takes out the potential of a charged defect's images, as Kumagai and Oba's point charges (Phys. Rev. B 89, 195205) in the crystal's calculated static permittivity. Bader charges are from critic2, with the smooth valence density summed in the whole density's basins, so they can differ from all-electron ones. The warm-ups start from neutral atoms' density, which in a charged cell draws a harmless warning from VASP's mixer (BRMIX).", "definitions": "A positive shift is to a higher binding energy. It's that between two peaks of one sample, with one Fermi level, in the limit of few defects. A defect that moves the Fermi level also moves all the peaks together, which isn't counted. A charged defect's own potential is counted, with no screening by free carriers or by a nearby defect of the other sign. The initial-state part is from the Kohn–Sham core level in the ground state, and the screening part is the rest, which is negative where the electrons screen the hole better than at the reference. The final state is the one that an SCF with a closed shell reached, and there are no satellites, widths or intensities. Few atoms lie beside a dilute defect, so a shift doesn't show that its peak could be seen. A small v is a vacancy.", "lab_check": "This method missed its lab check, whose mark was a mean miss of 25%. On 36 shifts of a host's atom with one or two known bonds changed, r²SCAN's mean miss was 0.63 eV, or 56% of the measured shifts' mean size (59% in HSE06 and 52% in PBEsol). Of the 34 that were measured at 0.3 eV or more, it gave 33 the right sign and 1 almost no shift, but it gave the smaller shift of Si–H in silicon the wrong sign. All are lines of O, C, Si, Ge or As, so no metal's line was checked, and none was measured at a lone defect in a bulk crystal. They are of the same bond at a surface, at an interface or in a film, where its strain, screening and charge differ. Our shift was too large in 13 of the 14 where our defect was charged (mostly O–H), and too small in 15 of the 22 where it was neutral. On 6 shifts between two forms of a guest, mostly in heavily doped or implanted samples, r²SCAN's mean miss was 2.55 eV (89%), with every sign right. Most of that miss is from two shifts in SiO₂ between forms of opposite charge, which it made about 2.5 times too large.", "known_error": "In our tests in r²SCAN, a cell about twice as large moved 35 shifts at 16 charged defects by a mean 0.02 eV (1.5% of their mean size) and at most 0.08, and 12 shifts at 6 neutral ones by a mean 0.04 eV (6%) and at most 0.15, at a deep defect in silicon. A cutoff of 600 eV with harder PAW files for the light elements moved 20 shifts by a mean 0.01 eV (0.7%). Like atoms' core levels in the perfect cells differ by up to 0.04 eV, and mostly by under 0.01, so a shift of under 0.1 eV means little. Searching 61 defects again, with three times the random moves, found a lower state at 7 of their 183 stable charges (4%).", "notes": ["In our test on one pair of gas molecules, the frozen core of this PAW file for B made the B 1s shift 7% larger than all-electron ΔSCF's in PySCF.", "For Be 1s, r²SCAN's initial-state shifts are rough, and so are its screening parts. The whole shifts aren't affected.", "In our tests on a few gas molecules, the frozen core of this PAW file for Si made Si 2p shifts about 10% larger than all-electron ΔSCF's in PySCF with bonds to F or Cl, and about 20% with bonds to O."], "lines": [{"line": "B 1s", "atom": "B1", "which": "the defect's own B", "neighbours_in_r²SCAN": "3 Si at 1.92 Å and 1 Be at 2.49 Å", "Bader_charge_in_r²SCAN_e": -1.88, "against": "the line of B_Si(-1) in the same crystal", "shift_eV": {"r²SCAN": -2.04, "HSE06": -1.74, "PBEsol": -1.95}, "agreement_between_methods": "The three methods agree on the sign. They span 0.30 eV, or 16% of their mean size.", "parts_in_r²SCAN_eV": {"initial_state": -1.49, "screening": -0.55}, "alignment_and_images_included_in_r²SCAN_eV": 0.0, "reference_sites_in_r²SCAN": [{"neighbours": "4 C at 1.77 to 1.78 Å", "Bader_charge_e": 1.7}]}, {"line": "Be 1s", "atom": "Be2", "which": "the defect's own Be", "neighbours_in_r²SCAN": "3 C at 1.80 Å", "Bader_charge_in_r²SCAN_e": 1.62, "against": "the line of Be_Si(-2) in the same crystal", "shift_eV": {"r²SCAN": 1.06, "HSE06": 1.12, "PBEsol": 1.0}, "agreement_between_methods": "The three methods agree on the sign. They span 0.12 eV, or 11% of their mean size.", "alignment_and_images_included_in_r²SCAN_eV": 0.34, "reference_sites_in_r²SCAN": [{"neighbours": "4 C at 1.90 to 1.91 Å", "Bader_charge_e": 1.64}]}, {"line": "Si 2p", "atom": "Si7", "which": "the Si whose bonds the defect changes most, or one of several such, which is on or near a site of its own, 1.9 Å from the nearest part of the defect", "neighbours_in_r²SCAN": "3 C at 1.87 to 1.91 Å and 1 B at 1.92 Å", "Bader_charge_in_r²SCAN_e": 2.61, "against": "the line of Si on the same kind of site in the perfect crystal", "shift_eV": {"r²SCAN": -0.96, "HSE06": -0.93, "PBEsol": -0.94}, "shift_from_the_mean_line_of_all_its_sites_eV": {"r²SCAN": -0.98, "HSE06": -0.95, "PBEsol": -0.96}, "agreement_between_methods": "The three methods agree on the sign. They span 0.03 eV, or 3% of their mean size.", "parts_in_r²SCAN_eV": {"initial_state": -0.89, "screening": -0.07}, "alignment_and_images_included_in_r²SCAN_eV": -0.4, "reference_sites_in_r²SCAN": [{"is_this_atom's": true, "share": 0.5, "neighbours": "4 C at 1.88 to 1.89 Å", "Bader_charge_e": 2.74, "shift_from_the_mean_eV": -0.02}, {"share": 0.5, "neighbours": "4 C at 1.89 to 1.90 Å", "Bader_charge_e": 2.73, "shift_from_the_mean_eV": 0.02}]}], "structure_in_r²SCAN": {"shape": "One B lies on a 4-fold site of C, with 3 Si at 1.92 Å and 1 Be at 2.49 Å. One Be lies 0.39 Å from a 4-fold site of Si, with 3 C at 1.80 Å. Those two atoms are 2.49 Å apart. The site of C that holds B is of kind 2 of 2, which has 4 Si at 1.89 Å in the perfect crystal. The site of Si that holds Be is of kind 2 of 2, which has 4 C at 1.89 to 1.90 Å in the perfect crystal.", "largest_force_eV_per_Å": 0.02, "triplet_above_the_closed_shell_at_this_structure_and_k_point_eV": 1.28, "nearest_and_most_shifted_atoms": {"columns": "atom, x, y and z (Å from the defect's middle), Bader charge (e), and initial-state shift (eV; B 1s, Be 1s, C 1s and Si 2p) from its own site in the perfect crystal, or for one of the defect's own atoms from its reference", "rows": ["B1 -0.003 -1.171 -0.419 -1.88 -1.49", "Be2 0.003 1.172 0.420 +1.62 +0.84", "C3 1.544 1.685 -0.348 -2.75 -0.96", "C4 -1.541 1.679 -0.350 -2.74 -0.89", "C5 0.000 0.808 2.181 -2.76 -0.97", "Si6 -1.627 -1.861 0.334 +2.60 -0.89", "Si7 -0.002 -0.933 -2.324 +2.61 -0.89", "Si8 1.623 -1.856 0.337 +2.59 -0.88", "Si9 1.538 3.445 0.275 +2.71 -0.42", "Si10 -1.537 3.443 0.277 +2.71 -0.38", "Si11 1.521 1.677 2.793 +2.73 -0.49", "Si12 -1.523 1.675 2.793 +2.73 -0.48", "C13 1.547 -3.646 -0.344 -2.69 -0.12", "C14 -1.553 -3.648 -0.344 -2.70 -0.18", "C15 -0.001 -2.755 -2.881 -2.70 -0.19", "Si16 3.055 0.817 0.287 +2.73 -0.52", "Si17 1.533 1.694 -2.205 +2.74 -0.52"]}, "references": {"B_Si(-1)": "One B lies on a 4-fold site of Si, with 4 C at 1.77 to 1.78 Å. The site of Si that holds B is of kind 2 of 2, which has 4 C at 1.89 to 1.90 Å in the perfect crystal.", "Be_Si(-2)": "One Be lies on a 4-fold site of Si, with 4 C at 1.90 to 1.91 Å. The site of Si that holds Be is of kind 2 of 2, which has 4 C at 1.89 to 1.90 Å in the perfect crystal."}, "primitive_cell_Å": ["3.0779 0.0000 0.0000", "-1.5390 2.6655 0.0000", "0.0000 0.0000 10.0772"], "supercell_matrix": [[0, 4, 0], [2, -1, -1], [-5, -2, 0]], "nearest_image_Å": 12.3}, "run_times": ["r²SCAN relaxation in VASP, with core levels and a triplet's single point, 3 runs (160 atoms): 277 to 544 s each on 16 vCPUs (AMD EPYC, Intel Xeon).", "r²SCAN relaxation of the perfect cell in VASP, with core levels and Bader charges (160 atoms): 369 s on 16 vCPUs (AMD EPYC).", "r²SCAN single point in VASP, and its Bader charges in critic2, 4 runs (160 atoms): 128 to 231 s each on 16 vCPUs (AMD EPYC, Intel Xeon).", "r²SCAN single points without a core hole and with each, in VASP, from a semilocal warm-up, 5 runs (160 atoms): 379 to 752 s each on 16 vCPUs (AMD EPYC, Intel Xeon).", "HSE06 single point without a core hole, in VASP, from a semilocal warm-up, 4 runs (160 atoms): 400 to 651 s each on 16 vCPUs (AMD EPYC, Intel Xeon).", "HSE06 single point with a core hole, in VASP, from a semilocal warm-up, 9 runs (160 atoms): 361 to 755 s each on 16 vCPUs (AMD EPYC).", "PBEsol single points without a core hole and with each, in VASP, from a semilocal warm-up, 5 runs (160 atoms): 191 to 345 s each on 16 vCPUs (AMD EPYC).", "PBEsol single point without a core hole, in VASP, from a semilocal warm-up (160 atoms): 72 s on 16 vCPUs (AMD EPYC)."]}